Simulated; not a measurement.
{"formula": "Mo5O12F3", "space_group": "P1", "property": "refractive index and optical absorption", "method": {"name": "r²SCAN+U by independent particles, moved to HSE06's gap, without excitons, local fields, phonons or spin–orbit coupling", "program": "dft", "known_error": "We have no test on magnets, and in our tests on 54 other crystals with direct gaps over 1.2 eV, it missed the refractive index measured below the gap by 3% on average."}, "notes": ["Those differ slightly, which adds to the error of any difference between the runs, and can by itself fail a check.", "In a magnet one shift for all transitions is crude, and those within an ion's own shell, which colour many such crystals, are missing.", "The onsets share the error of HSE06's gap. In our one test on a magnet of a 4d or 5d metal HSE06's gap was about 2 eV wider than the measured one, and in 44 magnetic insulators of 3d metals it missed by 0.7 eV on average.", "The remaining notes are on the crystal's structure and ground state.", "The gap in r²SCAN+U may be too narrow, but a U on Mo or W can also open a gap in a crystal that is really a metal.", "r²SCAN+U can choose the wrong magnetic order, or give one to a crystal that really has none.", "A U can give moments to a compound with one d electron that really has none, as it does the metal SrVO₃, and VO₂, whose ions really pair."], "caution": "Some of these results are doubtful; see the notes after them.", "values": {"refractive_index_at_long_wavelengths": 3.61, "electronic_permittivity": 13.0, "refractive_index_at_589_nm": 1.97, "refractive_index_at_589_nm_by_polarisation": {"at 30° from c": 1.51, "at 34° from a": 1.87, "at 48° from b": 2.46}, "birefringence_at_long_wavelengths": 1.435, "birefringence_at_589_nm": 0.945, "abbe_number": null, "onset_of_direct_absorption_at_1_per_μm_eV": 0.59, "onset_above_band_gap_eV": 0.35, "onset_of_direct_absorption_at_10_per_μm_eV": 0.68, "direct_absorption_at_589_nm_per_μm": 11, "efficiency_of_an_ideal_solar_cell_0.5_μm_thick_by_direct_absorption_percent": 2.3}, "structure": {"cell": {"a": 5.524, "b": 6.68, "c": 8.439, "alpha": 76.7, "beta": 71.12, "gamma": 89.65}, "sites": [["Mo", "1a", 0, 0, 0], ["Mo", "1a", 0.1124, 0.8058, 0.5985], ["Mo", "1a", 0.4208, 0.6283, 0.1909], ["Mo", "1a", 0.5287, 0.4202, 0.7947], ["Mo", "1a", 0.7677, 0.2216, 0.3913], ["O", "1a", 0.0782, 0.9111, 0.7884], ["O", "1a", 0.1664, 0.8147, 0.0951], ["O", "1a", 0.2747, 0.7175, 0.3981], ["O", "1a", 0.281, 0.2125, 0.8922], ["O", "1a", 0.3677, 0.6072, 0.6961], ["O", "1a", 0.4774, 0.5112, 0.9924], ["O", "1a", 0.5896, 0.4313, 0.2904], ["O", "1a", 0.6697, 0.8264, 0.0884], ["O", "1a", 0.6823, 0.3137, 0.595], ["O", "1a", 0.8662, 0.6075, 0.6962], ["O", "1a", 0.8755, 0.1212, 0.1962], ["O", "1a", 0.9542, 0.0012, 0.4998], ["F", "1a", 0.0882, 0.4192, 0.2944], ["F", "1a", 0.4575, 0.024, 0.4909], ["F", "1a", 0.784, 0.2138, 0.8937]], "relaxed_in": "r²SCAN+U (U = 2.7 eV on Mo)", "starting_structure": "a calculated one from the Alexandria database"}, "ground_state": {"method": "r²SCAN+U", "program": "dft", "energy_above_hull_meV_per_atom": 4, "magnetic_order": "antiferromagnetic"}, "notes_on_the_results": {"notes": ["Every transition is moved down by 0.13 eV, which makes the least direct gap 0.30 eV, as in HSE06. The band gap in HSE06 is 0.24 eV, and without phonons nothing is absorbed between the two.", "The transition across r²SCAN+U's least direct gap is weak: its Kane energy 2|p|²/m is 0.03 eV, as a mean over polarisations. The first transition at that point whose mean Kane energy is 1 eV or more lies 0.94 eV higher.", "Some polarisation reaches 1 per μm at 0.56 eV, and at 0.89 eV all of them do, a spread of 0.34 eV. The first polarisation lies at 31° from b and the last at 43° from a, 84° apart.", "Up to 7 eV, the mean ε₂, smoothed, has peaks of 15 at 0.8 eV, 12 at 1.2 eV and 6.5 at 4.5 eV.", "Light of 589 nm lies above the direct gap, so the index there is the real part of a complex one, which we haven't tested and which can change fast with the wavelength. The mean index rises by 0.6131 from 656 to 486 nm, for an Abbe number of 1.6, which doesn't count, since the crystal absorbs at or near those wavelengths.", "Sunlight (AM1.5G) offers 69.0 mA/cm² above the band gap of 0.24 eV, of which a film 500 nm thick on a mirror, with no reflection at its front, absorbs 64.5 by direct transitions. With only the radiative loss of a perfect absorber with that gap, a film's efficiency would be 2.3%.", "Where absorption is strong near so narrow a direct gap, a small error in that gap changes the index greatly, even at long wavelengths. So the index, the permittivity and any birefringence may be far off."]}, "run_times": {"this_property": ["HSE06 single point with band energies (40 atoms, 18 k-points, bands at 10 k-points, spin-polarised): 4.8 min on 32 vCPUs (AMD EPYC).", "PBEsol+U single point, 2 runs (40 atoms, 6 k-points, spin-polarised): 21 to 24 s each on 4 vCPUs (AMD EPYC).", "PBEsol+U search for the lowest filling of the orbitals (40 atoms, 6 k-points, spin-polarised, light settings): 3.9 min on 4 vCPUs (AMD EPYC).", "HSE06 single point with band energies (40 atoms, 18 k-points, bands at 10 k-points, spin-polarised): 18 min on 32 vCPUs (AMD EPYC).", "r²SCAN+U single point with independent-particle optics, 2 runs (40 atoms, 72 k-points, spin-polarised): 6.6 min (1 k-point for the optics, 96 empty bands) and 3.8 h (171 empty bands) on 16 vCPUs (AMD EPYC).", "Together these used 75 vCPU-hours."]}}